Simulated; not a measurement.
{"formula": "Na2Ni(SeO4)2·2H2O", "space_group": "P-1", "property": "relaxed structure and formation energy", "method": {"name": "r²SCAN+U (U = 2.4 eV on Ni)", "program": "dft", "known_error": "On oxides and halides with a U in our tests, it missed measured formation enthalpies by 0.03 eV per atom and volumes by 1% on average. Its competing phases and elements may have used any of our builds. Put on one zero, their energies agreed within 0.13 meV per atom in nine of ten, but about one magnetic run in fifty ended in another state."}, "notes": ["The hull is built from a list of measured and predicted phases of these elements, in the same method. Most of those were relaxed by a learned potential and then loosely by DFT, which in a few left the potential's cell as it was.", "The energies of the metals with a U, and of O₂, F₂ and Cl₂, each have a shift that is fitted to measured formation enthalpies.", "The formation energy leaves out zero-point energy, which matters with so much hydrogen.", "A label such as H1 counts that element's sites, in the structure's order.", "The formation energy is relative to bcc Na, Ni's fitted energy, H₂ molecules, trigonal Se and O₂'s fitted energy.", "Our list of phases has no other structure of this formula, so none was compared.", "Its gap is called direct or indirect in the zone of the magnetic cell, which is twice as large as the crystal's primitive cell and folds its bands.", "In our tests on oxides of divalent Mn or Ni, the gap in r²SCAN with a U was mostly too narrow, by up to 1.8 eV.", "r²SCAN+U can choose the wrong magnetic order, or give one to a crystal that really has none."], "values": {"formation_energy_eV_per_atom": -1.265, "energy_above_hull_meV_per_atom": 0, "band_gap_eV": 4.1, "gap_is_direct": false, "least_direct_gap_eV": 4.16, "density_g_per_cm3": 3.51, "volume_Å3_per_atom": 10.63, "magnetic_order": "antiferromagnetic", "kind_of_order_is_decided_in_this_method": true, "net_moment_μB_per_formula_unit": 0.0, "dimensions_of_bonding": 3, "is_polar": false, "nearest_neighbours_Å": {"H–O": 0.98, "Se–O": 1.62, "Ni–O": 2.01, "Na–O": 2.35}, "neighbours": {"Na": "8 O at 2.35 to 2.93 Å", "Ni": "6 O (2 at 2.01, 2 at 2.09 and 2 at 2.11 Å) [NiO₆ octahedron, angles 87 to 93°]", "H1 and H2": "1 O at 0.98 to 0.99 Å, facing 1 O at 1.71 to 1.72 Å (O–H···O 164 to 165°)", "Se": "4 O at 1.62 to 1.67 Å [SeO₄ tetrahedron, angles 105 to 114°]", "O1": "2 H at 0.98 and 0.99 Å (106° apart), 1 Ni at 2.01 Å and 1 Na at 2.35 Å", "O2": "1 Se at 1.67 Å, 1 Ni at 2.11 Å (Se–O–Ni 122°) and 2 Na at 2.50 and 2.76 Å", "O3": "1 Se at 1.65 Å and 1 Na at 2.36 Å", "O4": "1 Se at 1.62 Å and 2 Na at 2.46 and 2.48 Å", "O5": "1 Se at 1.66 Å, 1 Ni at 2.09 Å (Se–O–Ni 134°) and 2 Na at 2.81 and 2.93 Å"}, "shortest_distances_of_other_pairs_Å": {"Na–Ni": 3.51, "Na–Na": 3.75}, "lowest_mixture_of_other_formulas": [{"formula": "NiSeO4·H2O", "space_group": "C2/c", "share_of_atoms": 0.474, "formation_energy_eV_per_atom": -1.056, "structure_is_from": "the Materials Project"}, {"formula": "Na4(SeO4)2·3H2O", "space_group": "Fdd2", "share_of_atoms": 0.404, "formation_energy_eV_per_atom": -1.387, "structure_is_from": "the Materials Project"}, {"formula": "Na2SeO4", "space_group": "Fddd", "share_of_atoms": 0.123, "formation_energy_eV_per_atom": -1.574, "structure_is_from": "the Materials Project"}], "energy_above_that_mixture_meV_per_atom": -12}, "structure": {"cell": {"a": 5.49, "b": 5.918, "c": 7.148, "alpha": 108.65, "beta": 98.62, "gamma": 107.43}, "sites": [["Na", "2i", 0.3408, 0.7164, 0.2499], ["Ni", "1a", 0, 0, 0], ["H", "2i", 0.0835, 0.1523, 0.7053], ["H", "2i", 0.1385, 0.1245, 0.3886], ["Se", "2i", 0.3313, 0.669, 0.761], ["O", "2i", 0.0704, 0.9602, 0.2699], ["O", "2i", 0.0819, 0.6661, 0.8685], ["O", "2i", 0.2849, 0.367, 0.6285], ["O", "2i", 0.3504, 0.834, 0.617], ["O", "2i", 0.3956, 0.226, 0.0494]], "relaxed_in": "r²SCAN+U (U = 2.4 eV on Ni)", "before_relaxation": {"source": "a measured one from the Crystallography Open Database", "space_group": "P-1", "cell": {"a": 5.511, "b": 5.912, "c": 7.182, "alpha": 108.58, "beta": 99.14, "gamma": 106.43}, "sites": [["Na", "2i", 0.3308, 0.7074, 0.25], ["Ni", "1a", 0, 0, 0], ["H", "2i", 0.033, 0.106, 0.71], ["H", "2i", 0.129, 0.096, 0.362], ["Se", "2i", 0.3384, 0.6703, 0.7619], ["O", "2i", 0.0669, 0.96, 0.2693], ["O", "2i", 0.0996, 0.6737, 0.8758], ["O", "2i", 0.2847, 0.3711, 0.625], ["O", "2i", 0.3553, 0.8413, 0.6239], ["O", "2i", 0.3866, 0.2356, 0.0575]]}}, "measured": ["Measured at an unlisted temperature: a = 5.511 Å, b = 5.912 Å, c = 7.182 Å, α = 108.58°, β = 99.14° and γ = 106.43° (Wildner and Stoilova, Zeitschrift für Kristallographie 218, 201, 2003; COD 8103798). The relaxed volume is 1.3% smaller. In the measured cell, the relaxed fractional coordinates put every atom but H within 0.10 Å of its measured place, and every H within 0.35 Å. A measured place of H is often rough, above all where it was found with X-rays, which hardly see H and put it too near the atom that it is bonded to."], "notes_on_the_results": {"notes": ["DFT reaches this structure both by itself and after a learned potential has taken the relaxation's first steps. No distortion of lower symmetry was looked for, except any that an order of spins or orbitals brings, so the crystal may be unstable against one.", "Through its 8 O, Na shares edges with 3 Na, 2 Ni and 2 Se, and corners with 1 Ni and 3 Se. Through its 6 O, Ni shares edges with 4 Na, and corners with 2 Na and 4 Se. Through its 4 O, Se shares edges with 2 Na, and corners with 3 Na and 2 Ni.", "Occupations of the d shells' natural orbitals, out of 1 for each spin, with U = 2.4 eV on Ni: Ni, majority 1.00 × 3, 0.99 × 2 and minority 1.00 × 3, 0.13, 0.11."]}, "run_times": {"relaxation_and_ground_state": ["r²SCAN+U single point, 17 runs (spin-polarised): from 8 s (19 atoms, 48 k-points) to 36 s (38 atoms, 120 k-points) on 16 vCPUs (AMD EPYC), summing to 3.8 min.", "r²SCAN+U single point (19 atoms, 60 k-points, light settings): 14 s on 4 vCPUs (AMD EPYC).", "r²SCAN+U relaxation, 2 runs (19 atoms, spin-polarised): 15 s (48 k-points, 7 steps) and 16 s (36 k-points, 8 steps) on 16 vCPUs (AMD EPYC).", "r²SCAN+U single point with band energies, 2 runs (38 atoms, 120 k-points, spin-polarised): 49 s (bands at 29 k-points) and 57 s (bands at 116 k-points) on 16 vCPUs (AMD EPYC).", "Together these used 98 vCPU-minutes."]}}